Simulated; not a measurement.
{"formula": "Ca2ScTaN4", "space_group": "P2/m", "property": "spin–orbit splittings at the band edges", "method": {"name": "r²SCAN with spin–orbit coupling", "program": "dft", "known_error": "In our tests on 11 semiconductors with no atom heavier than tellurium, r²SCAN's split-off energies were typically 5% under the measured ones (in Carrier and Wei, arXiv:cond-mat/0403409), while its gaps are usually too narrow, and its spin splittings have had only one test against measurement (Sakano et al., arXiv:1205.3005)."}, "notes": ["The bands, and so the gap, were made self-consistent with spin–orbit coupling, with no atom moved.", "The crystal has an inversion, which with time reversal keeps every level twofold, so no band's spins are split."], "caution": "The crystal's structure or ground state is in some doubt; see the notes after the results.", "values": {"r²SCAN_gap_without_the_coupling_eV": 0.27, "r²SCAN_gap_with_the_coupling_eV": 0.27, "valence_top_at": "Γ", "conduction_bottom_at": "Γ", "valence_spin_splitting_meV": 0, "valence_spin_splitting_coefficient_α_eV_Å": 0, "conduction_spin_splitting_meV": 0, "conduction_spin_splitting_coefficient_α_eV_Å": 0}, "structure": {"cell": {"a": 5.597, "b": 3.223, "c": 5.823, "beta": 108.54}, "sites": [["Ca", "1a", 0, 0, 0], ["Ca", "1e", 0.5, 0.5, 0], ["Sc", "1f", 0, 0.5, 0.5], ["Ta", "1g", 0.5, 0, 0.5], ["N", "2m", 0.2542, 0, 0.7099], ["N", "2n", 0.2752, 0.5, 0.2894]], "relaxed_in": "r²SCAN", "starting_structure": "a calculated one from the Alexandria database"}, "ground_state": {"method": "r²SCAN", "program": "dft", "energy_above_hull_meV_per_atom": 24, "magnetic_order": "none"}, "notes_on_the_results": {"notes": ["Without the coupling, neither edge is a threefold level that lies clear of the other bands, so no split-off energy is given.", "The remaining notes are on the crystal's structure and ground state.", "In r²SCAN, a gap as narrow as this crystal's is often half the real one, or less."]}, "run_times": {"this_property": ["r²SCAN+SOC single point with band energies (8 atoms, 144 k-points, with a search for the band edges over many further k-points): 12 s on 16 vCPUs (AMD EPYC)."]}}